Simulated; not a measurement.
{"formula": "Rb2Pt(CN)4", "space_group": "Imma", "property": "point defect", "of": {"defect": "Ba on Rb's site", "site": ["Rb", "4e", 0, 0.25, 0.7221]}, "method": {"name": "HSE06 supercell at one k-point, with the atoms held where r²SCAN left them after a search in PBEsol, and corrected for its size", "program": "VASP 6.6.1, with our DFT code for the band gap and the permittivities, and pydefect 0.10.1 for the correction"}, "notes": ["Charges from +1 to −1 were calculated, in a supercell of 66 atoms whose images lie 11.2 Å apart. There, at one mean-value k-point, away from Γ, VASP relaxed eleven defect structures with PBEsol, and then, with r²SCAN, the best at each charge that the defect held. A relaxation stops, often at its first step in the second functional, once it is predicted to gain under 4 meV more in the first or 8 meV in the second, and that gain is counted. One that runs out of steps may have up to 50 meV left. The size correction (after Kumagai and Oba) uses a static permittivity of 4.6 to 5.6 by axis. Of two sites it is on the one that is lowest at a charge of +1, by 0.63 eV in PBEsol. Its other charges were started only there, and on another site its levels may differ.", "Only the nearest neighbours are listed, so longer bonds may be left out.", "In such a compound of Pt, HSE06's gap may be too wide as well as too narrow, and the levels' depths err with it.", "The remaining notes are on the crystal's structure and ground state.", "The gap in r²SCAN is typically 20 to 30% too narrow, by our tests.", "With spin–orbit coupling a gap in r²SCAN is usually too narrow, so it needn't be nearer the real one than the gap without."], "caution": "Some of these results are doubtful; see the notes after them.", "values": {"host_band_gap_eV": 3.48, "stable_charges": [1, 0], "further_charges_may_be_stable": true, "transition_levels": [{"charges": "+1/0", "above_valence_band_eV": null, "below_conduction_band_eV": null}]}, "structure": {"cell": {"a": 7.435, "b": 11.167, "c": 11.184}, "sites": [["Rb", "4a", 0, 0, 0], ["Rb", "4e", 0, 0.25, 0.7221], ["Pt", "4c", 0.25, 0.25, 0.25], ["C", "8g", 0.25, 0.0727, 0.25], ["C", "8i", 0.2373, 0.25, 0.0733], ["N", "8g", 0.25, 0.5315, 0.25], ["N", "8i", 0.2206, 0.25, 0.9699]], "relaxed_in": "r²SCAN", "starting_structure": "a measured one from the Crystallography Open Database"}, "ground_state": {"method": "r²SCAN", "program": "our DFT code", "energy_above_hull_meV_per_atom": 0, "magnetic_order": "none"}, "notes_on_the_results": {"notes": ["VASP then ran HSE06 on two of the defect's structures and on the perfect cell, with the atoms held. Those are the states that were stable in r²SCAN or might become so, and the hybrid hasn't tested any other charge. The valence-band top is the perfect cell's highest level, moved by r²SCAN's step from its k-point to the true top, and the gap of 3.5 eV is HSE06's by our DFT code. These values leave out spin–orbit coupling, which narrows the ground state's gap by 0.19 eV.", "As the Fermi level rises through the gap, the defect's charge goes from +1 to 0. (+1/0) isn't settled: at a charge of 0, no state was found that holds its electron, but with a calculated band mass of 0.65 free-electron masses that would be bound too tightly for a hydrogen-like model. It isn't known whether the defect can turn negative.", "Counting from the valence-band top, the study from r²SCAN's energies, in the same gap, has (+1/0) not settled.", "At a charge of +1, it has 8 N at 2.85 to 3.09 Å, where Rb had 8 N at 2.99 to 3.22 Å.", "In HSE06 some of the charge is in a band at a charge of 0, so that state is left out.", "At a charge of −1 the extra electrons spread widely from each of the search's usual starting structures that settled in PBEsol, whose conduction band lies too low. So four distorted starting structures were relaxed again at a k-point where that band lies 0.12 eV higher. None gave a settled structure with those electrons localised in the gap. A DX centre isn't ruled out.", "These further numbers aren't settled. A state at a charge of 0 isn't counted, since some of the charge is in a band. If it is counted, then by HSE06's own states, at +1 and 0, (+1/0) lies 0.16 eV below the conduction-band bottom. The energy of so spread an electron depends on the cell. At its one k-point, the perfect crystal's lowest empty level lies 0.27 eV above the conduction-band bottom, and the electron gains up to 0.09 eV by exchange with itself."], "on_the_method": {"known_error": "Twenty donors' levels were 0.13 eV from measured ones on average, but the eight deeper than 0.1 eV were 0.3 off and the worst 1.2."}}, "run_times": {"this_property": ["Our DFT code, HSE06 single point with band energies (22 atoms, 3×3×3 k-mesh, bands at 1 k-point): 1.8 min on 16 vCPUs (AMD EPYC).", "Our DFT code, r²SCAN single point with band energies (22 atoms, 45 k-points, bands at 4 k-points): 14 s on 4 vCPUs (AMD EPYC).", "Our DFT code, r²SCAN DFPT Γ-point phonons, permittivity and Born charges with their ground state (22 atoms, 32 k-points, further k-points of its own for the field's response): 7 s on one H100 GPU.", "pydefect, finite-size charge corrections, 11 runs: 2 to 3 s each on 4 vCPUs (AMD EPYC), summing to 23 s.", "Its runs, timed or not, include those on the perfect crystal, and the semilocal search for the defect's structures."]}}